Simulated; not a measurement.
{"formula": "Ba(AsF6)2", "space_group": "P-1", "property": "electric field gradients and quadrupole couplings", "method": {"name": "r²SCAN+rVV10", "program": "dft", "known_error": "In our tests on 74 crystals, 83 quadrupole couplings of various elements lay typically 10% from the measured ones, and within 25% four times in five, though small ones can be far off."}, "notes": ["The gradients are for atoms at rest. Vzz is the tensor's principal value of largest size. A coupling is the size of eQVzz/h, for the isotope's tabulated quadrupole moment Q (Stone, IAEA, INDC(NDS)-0833, 2021). A site's number counts its element's sites in the structure's order.", "The remaining notes are on the crystal's structure and ground state.", "The gap of a halide in r²SCAN+rVV10 is typically 25 to 35% too narrow, by our tests."], "caution": "Some of these results are doubtful; see the notes after them.", "structure": {"cell": {"a": 4.813, "b": 4.819, "c": 8.67, "alpha": 101.64, "beta": 92.55, "gamma": 96.72}, "sites": [["Ba", "1a", 0, 0, 0], ["As", "2i", 0.3964, 0.3121, 0.7236], ["F", "2i", 0.1362, 0.4622, 0.8466], ["F", "2i", 0.178, 0.9894, 0.6974], ["F", "2i", 0.2463, 0.4035, 0.5648], ["F", "2i", 0.34, 0.8387, 0.3708], ["F", "2i", 0.3947, 0.3582, 0.2182], ["F", "2i", 0.4702, 0.7791, 0.0974]], "relaxed_in": "r²SCAN+rVV10", "starting_structure": "a calculated one from the Open Quantum Materials Database"}, "values": {"sites": {"Ba": {"Vzz_1e21_V_per_m2": -1.14, "asymmetry": 0.95, "isotope": "137Ba", "quadrupole_coupling_size_MHz": 6.52, "highest_NQR_line_MHz": 3.72}, "As": {"Vzz_1e21_V_per_m2": -1.85, "asymmetry": 0.69, "Vzz_axis": "at 34° to its shortest bond (to F)", "isotope": "75As", "quadrupole_coupling_size_MHz": 13.9, "highest_NQR_line_MHz": 7.47}, "F1": {"Vzz_1e21_V_per_m2": 17.6, "asymmetry": 0.22}, "F2": {"Vzz_1e21_V_per_m2": 19.5, "asymmetry": 0.14}, "F3": {"Vzz_1e21_V_per_m2": 22.0, "asymmetry": 0.01}, "F4": {"Vzz_1e21_V_per_m2": 21.4, "asymmetry": 0.02}, "F5": {"Vzz_1e21_V_per_m2": 20.0, "asymmetry": 0.04}, "F6": {"Vzz_1e21_V_per_m2": 16.9, "asymmetry": 0.2}}}, "ground_state": {"method": "r²SCAN+rVV10", "program": "dft", "energy_above_hull_meV_per_atom": 0, "magnetic_order": "none"}, "notes_on_the_results": {"notes": ["By Löwdin's projections, As's p orbital along the axis of Vzz holds 0.56 electrons, and the two across it 0.56 each on average. These counts move charge from anions to cations, so they compare only between sites with like neighbours, and to about 0.03 electron. In our tests an imbalance of under 0.2 electron followed the gradient poorly.", "Where the asymmetry is near 1, Vzz's sign and axis say little.", "The remaining notes are on the crystal's structure and ground state.", "The crystal's relaxation began in space group P1 with 15 atoms in the primitive cell, and ended within 0.03 Å of the higher symmetry of space group P-1."]}, "run_times": {"this_property": ["r²SCAN+rVV10 single point with electric field gradients (15 atoms, 216 k-points): 14 s on 16 vCPUs (AMD EPYC).", "r²SCAN+rVV10 single point (15 atoms, 216 k-points): 20 s on 16 vCPUs (AMD EPYC).", "Together these used 9.1 vCPU-minutes."]}}